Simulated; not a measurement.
{"formula": "Mg4Ag3Ga4", "space_group": "C2/m", "property": "plasma frequency and Fermi velocity", "method": {"name": "r²SCAN", "program": "The DFT code and BoltzTraP2 26.3.1", "known_error": "In our tests on 28 metals, its plasma frequencies missed the measured ones by 13% in the median and were mostly too high, most of all in the magnets Fe and FeSn, at 1.7 and 2.6 times the measured."}, "notes": ["BoltzTraP2 interpolated the bands from 11551 irreducible k-points. The sums over the Fermi surface are at 300 K, without spin–orbit coupling. The plasma frequency is Drude's, unscreened. All electrons are taken to have one mean free path λ, which isn't calculated. Correlations that make electrons heavier are left out."], "structure": {"cell": {"a": 28.922, "b": 4.431, "c": 3.112, "beta": 90.28}, "sites": [["Mg", "4i", 0.1805, 0, 0.4954], ["Mg", "4i", 0.4474, 0, 0.5106], ["Ag", "2a", 0, 0, 0], ["Ag", "4i", 0.3608, 0, 0.0078], ["Ga", "4i", 0.0912, 0, 0.9908], ["Ga", "4i", 0.2713, 0, 0.0021]], "relaxed_in": "r²SCAN", "starting_structure": "a calculated one from the Alexandria database"}, "values": {"plasma_frequency_eV": 6.28, "rms_fermi_velocity_1e5_m_per_s": 9.78, "resistivity_times_mean_free_path_1e-16_ohm_m2": 13.2, "lowest_plasma_frequency_eV": 4.06, "highest_plasma_frequency_eV": 7.65, "resistivity_times_mean_free_path_along_best_axis_1e-16_ohm_m2": 9.42, "resistivity_times_mean_free_path_along_worst_axis_1e-16_ohm_m2": 25.5}, "ground_state": {"method": "r²SCAN", "program": "dft", "energy_above_hull_meV_per_atom": 36, "magnetic_order": "none"}, "notes_on_the_results": {"notes": ["The plasma frequency is 7.65 eV along c, 6.59 along b and 4.06 along a, with a root mean square of 6.28. On their own k-mesh, these sums have 0.29 states per eV and atom at the Fermi level.", "The resistivity times λ is 9.42 × 10⁻¹⁶ Ω m² along c, 12.3 along b and 25.5 along a, with a harmonic mean of 13.2.", "The remaining notes are on the crystal's structure and ground state.", "The crystal's structure is within 0.1 Å of space group Cmmm.", "The crystal's relaxation began in space group P-1 with 11 atoms in the primitive cell, and ended within 0.03 Å of the higher symmetry of space group C2/m."]}, "run_times": {"this_property": ["r²SCAN single point with band energies, 20 runs (11 atoms, 224 k-points): from 19 s (bands at 217 k-points) to 50 s (bands at 1,283 k-points) on 16 vCPUs, summing to 11 min.", "BoltzTraP2, band interpolation and Boltzmann transport, 3 runs (11 atoms, 8 bands): from 12 s (217 irreducible k-points) to 25 s (1,442 irreducible k-points) on 4 vCPUs (AMD EPYC), summing to 49 s.", "BoltzTraP2, band interpolation and Boltzmann transport, 2 runs (11 atoms, 8 bands): 60 s (4,026 irreducible k-points) and 8.9 min (11,551 irreducible k-points) on 32 vCPUs (AMD EPYC).", "Together these used 8.3 vCPU-hours."]}}